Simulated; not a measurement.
{"formula": "SbOF3", "space_group": "P4_2/mnm", "property": "spin–orbit splittings at the band edges", "method": {"name": "r²SCAN with spin–orbit coupling", "program": "dft", "known_error": "In our tests on 11 semiconductors with no atom heavier than tellurium, r²SCAN's split-off energies were typically 5% under the measured ones (in Carrier and Wei, arXiv:cond-mat/0403409), while its gaps are usually too narrow, and its spin splittings have had only one test against measurement (Sakano et al., arXiv:1205.3005)."}, "notes": ["The bands, and so the gap, were made self-consistent with spin–orbit coupling, with no atom moved.", "The crystal has an inversion, which with time reversal keeps every level twofold, so no band's spins are split.", "The remaining notes are on the crystal's structure and ground state.", "The gap of a halide in r²SCAN+rVV10 is typically 25 to 35% too narrow, by our tests."], "caution": "The crystal's structure or ground state is in some doubt; see the notes after the results.", "values": {"r²SCAN_gap_without_the_coupling_eV": 2.94, "r²SCAN_gap_with_the_coupling_eV": 2.94, "valence_top_at": "Z", "conduction_bottom_at": "Γ", "valence_spin_splitting_meV": 0, "valence_spin_splitting_coefficient_α_eV_Å": 0, "conduction_spin_splitting_meV": 0, "conduction_spin_splitting_coefficient_α_eV_Å": 0}, "structure": {"cell": {"a": 8.369, "c": 3.716}, "sites": [["Sb", "4f", 0.1426, 0.1426, 0], ["O", "4g", 0.3789, 0.6211, 0], ["F", "4g", 0.1032, 0.8968, 0], ["F", "8i", 0.124, 0.3638, 0]], "relaxed_in": "r²SCAN+rVV10", "starting_structure": "a calculated one from the Materials Project"}, "ground_state": {"method": "r²SCAN+rVV10", "program": "dft", "energy_above_hull_meV_per_atom": 52, "magnetic_order": "none"}, "notes_on_the_results": {"notes": ["Without the coupling, neither edge is a threefold level that lies clear of the other bands, so no split-off energy is given.", "The remaining notes are on the crystal's structure and ground state.", "The crystal's relaxation began in space group P-42_1m with 20 atoms in the primitive cell, and ended within 0.03 Å of the higher symmetry of space group P4_2/mnm.", "Another structure of this formula, one built by analogy with a form of IOF₃, in space group P2_12_12_1, whose strongest bonds, judged by their lengths, form a three-dimensional network, lies 46 meV per atom below the crystal."]}, "run_times": {"this_property": ["r²SCAN single point, 2 runs (20 atoms): 21 s (32 k-points) and 27 s (160 k-points) on 4 vCPUs (Intel Xeon).", "r²SCAN single point with band energies (20 atoms, 32 k-points, bands at 34 k-points): 12 s on 16 vCPUs (AMD EPYC).", "r²SCAN single point with band energies (20 atoms, 32 k-points, bands at 6 k-points): 12 s on 4 vCPUs (Intel Xeon 6975P-C).", "r²SCAN+SOC single point with band energies (20 atoms, 32 k-points, with a search for the band edges over many further k-points): 19 s on 16 vCPUs (AMD EPYC).", "Together these used 12 vCPU-minutes."]}}